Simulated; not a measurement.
{"material": "rutile TiO₂ with 3 Sb for Ti and 1 Li for Ti in 16 formula units, in the lowest arrangement found, stress-free", "wanted": "its permittivity, soft modes and gap, as a capacitor's dielectric", "series": ["rutile TiO₂ with 3 M for Ti and 1 Li for Ti in 16 formula units, in the lowest arrangement found, stress-free: M changes"], "method": "Plane-wave PAW DFT in VASP 6.6.1 (a patched build, r10), at 0 K and without spin, in a neutral periodic cell, Ti₁₂Sb₃LiO₃₂. It has a cutoff of 600 eV, mostly the GW potentials, a correction for Pulay stress, and 8 k-points, moved a quarter of a step off Γ. The learned potential PET-MAD relaxed all 90 distinct arrangements of the added and missing atoms. It then searched for distortions from 222 shaken starts, and PBEsol relaxed its lowest 6 minima and went on from the lowest. The arrangements had two searches, of which the second and longer favoured symmetric ones, and replaced the first only if PBEsol put it 3 meV per formula unit lower. As the cell repeats, its added Sb and Li atoms form an endless network of sites under 4.7 Å apart. Each functional relaxed the atoms and the lattice itself, and went on downhill wherever a vibration at Γ was unstable, alone or with a strain, whose stiffness was taken from the learned potential. So only distortions with this cell's period were tried. Force constants are by central differences: along all 141 directions in PBEsol, and along the soft and polar ones (15 in r²SCAN+rVV10 and 15 in the LDA) in the others, with PBEsol's between the rest. Optical permittivities and Born charges are by perturbation theory, which VASP doesn't have for meta-GGAs. So each permittivity that is labelled r²SCAN+rVV10 has that functional's structure and forces, but PBEsol's optical part and Born charges on that structure. For fields of 1 MV/cm, the atoms are relaxed at fixed strain under the field's forces on their zero-field Born charges, with the symmetry that the field leaves. Gaps are on a finer mesh through Γ. A hybrid's is for the r²SCAN+rVV10 structure, as PBEsol's gap there plus the hybrid's change from it on a coarse mesh. The dielectric-dependent hybrid is PBE0 with its share of exact exchange set to 1 over PBEsol's mean optical permittivity there.", "definitions": "Permittivities are relative and at fixed strain, for one domain with classical ions at 0 K, and have no part from moving walls, hopping defects or carriers. a, b and c are the conventional axes of the ideal rutile structure, as this cell deforms them. Where it shears them, values along a, b and c are along the three perpendicular directions that lie nearest to them. A mean is a third of the trace. A numerical range is for every force constant being 0.1 eV/Å² stiffer or softer, and a permittivity is given as over a value where a direction that carries a dipole is too flat to resolve. The permittivity between two fields is the change in electric displacement over the change in field, each applied to the relaxed cell. An axis's soft mode is the lowest transverse vibration that gives at least a tenth of the ions' permittivity along it, or else the one that gives most. Where several give about a tenth, a slight change in the forces can change which that is. A negative frequency is an imaginary one. A polar distortion is one that allows a polarisation which the ions on their ideal sites wouldn't, and may be only a dopant's off-centring. Shifts are from the nearest ideal sites, less the anions' mean shift. Their polarisation has no part from the electrons, and includes that of the atoms that move around a dopant or vacancy, which isn't ferroelectricity. Space groups hold within 0.012 Å, and coordinations are Hoppe's effective ones. A cell's framework is the bonds of the cations on Ti's sites, up to 1.3 times each one's mean length. The cell counts as its phase while it keeps most of the ideal framework's bonds, gains few others, and keeps roughly its shape, so it may be tilted, distorted, or rebuilt around a dopant.", "known_errors": ["Against measurements, where the first method is judged by marks that were set beforehand. In these checks alone, a cell with any polar distortion counts as having a 1/ε of 0, since none of the measured crystals is ferroelectric.", "1/ε of rutile, anatase, SnO₂ and GeO₂ at room temperature, in r²SCAN+rVV10, PBEsol and the LDA: 7 values are off by a mean 27%, 31% and 21%, or with signs −23%, −31% and −19% (mark 20%). That misses.", "1/ε of rutile, titanates and BaZrO₃ under 50 K, in r²SCAN+rVV10, PBEsol and the LDA: 6 values are off by a mean 32%, 49% and 31%, or with signs −27%, −49% and −2.7% (mark 20%). That misses.", "1/ε between undoped oxides or their axes, in r²SCAN+rVV10, PBEsol and the LDA: 20 changes are off by 23%, 24% and 26% of their mean size (mark 50%); the sign is right in 20, 20 and 20 of 20 (mark 80%). That passes. Scored again afterwards, with each polar cell's own permittivity: 20 changes are off by 24%, 26% and 26% of their mean size; the sign is right in 20, 19 and 20 of 20.", "1/ε with doping or alloying, in rutile, perovskites and MgO, where Al in rutile has only a sign, in r²SCAN+rVV10, PBEsol and the LDA: 7 changes are off by 132%, 122% and 136% of their mean size (mark 50%); the sign is right in 8, 5 and 7 of 10 (mark 80%). That misses. Scored again afterwards, with each polar cell's own permittivity: 7 changes are off by 62%, 72% and 63% of their mean size; the sign is right in 8, 6 and 7 of 10.", "SrTiO₃'s permittivity between ±1 MV/cm at room temperature, from a fit that is probably extrapolated, and which of two directions in rutile a field lowers more, in r²SCAN+rVV10, PBEsol and the LDA: 1 value is off by 39%, 54% and 17%, or with signs 39%, 54% and 17% (mark 30%); the sign is right in 1, 1 and 1 of 1 (mark 100%). That misses.", "Undoped oxides' soft modes at room temperature, in r²SCAN+rVV10, PBEsol and the LDA: 11 values are off by a mean 17%, 27% and 15%, or with signs −14%, −27% and −9% (mark 15%). That misses.", "Undoped oxides' lattice constants at room temperature, in r²SCAN+rVV10, PBEsol and the LDA: 12 values are off by a mean 0.2%, 0.3% and 1.2%, or with signs −0.2%, −0.3% and −1.2% (mark 0.5%). That passes.", "Undoped oxides' optical permittivity, which for the first method is PBEsol's on its structure, in r²SCAN+rVV10, PBEsol and the LDA: 7 values are off by a mean 15%, 16% and 15%, or with signs 15%, 16% and 15% (mark 10%). That misses.", "Undoped oxides' gaps, mostly optical ones, in HSE06, the dielectric-dependent hybrid, r²SCAN+rVV10, PBEsol and the LDA: 18 values are off by a mean 8%, 6%, 29%, 42% and 40%, or with signs −2.6%, 3.0%, −29%, −42% and −40% (mark 10%); 11 changes are off by 38%, 20%, 38%, 48% and 43% of their mean size (mark 50%); the sign is right in 10, 11, 10, 9 and 10 of 11 (mark 80%). That passes.", "Undoped rutile TiO₂ is much too soft here. Its permittivity in r²SCAN+rVV10 is about 270 along a and 440 along c, against a measured 90 and 167 at room temperature, and 115 and 251 at 4 K (Samara and Peercy). So it probably turns polar too readily with strain or dopants. In PBEsol even the stress-free crystal distorts, by its vibration at (½, ½, ¼), which the real one doesn't.", "A ferroelectric cell's permittivity is that of one frozen domain. So a dopant or strain that makes it more polar can lower it here, and yet raise it at room temperature, by bringing the Curie point nearer. No such permittivity has a check against measurements.", "A finer k-mesh moved a soft mode's force constant by up to 0.1 eV/Å² in rutile, anatase and SrTiO₃, which is about 3% of a permittivity of 100, and 30% of one of 1,000. Equivalent axes can differ by as much. Four cases were repeated whole on finer meshes, which moved their gaps by under 1%.", "In the first 63 repeats in Quantum ESPRESSO, with other potentials, PBEsol's 1/ε differed by a median 3%. Soft crystals differed more: KTaO₃'s permittivity was about 330 here and 2,500 there, and BaO's 109 and 75.", "A doped cell is one arrangement, and not an average over them. So the arrangement, and the cell's shape, can decide the sign of a change, and of a trend with the share.", "The learned potential slightly favours polar forms. Of the first 135 cells that were searched again from another seed, two ended lower, by 1 and 4 meV per formula unit. "], "doubts": ["Some of these results are doubtful; see the notes after them."], "static_permittivity_along_a_b_c": {"r²SCAN+rVV10": [128, 107, 88.0], "LDA": [96.9, 86.5, 84.2]}, "principal_static_permittivities": {"r²SCAN+rVV10": [61.8, 88.0, 174], "LDA": [59.1, 84.2, 124]}, "optical_permittivity_along_a_b_c": {"LDA": [6.19, 6.13, 7.23]}, "its_share_of_the_ions'_permittivity": {"r²SCAN+rVV10": [0.58, 0.52, 0.43], "LDA": [0.44, 0.41, 0.13]}, "gap_eV": {"r²SCAN+rVV10": 2.27, "LDA": 1.86, "HSE06": 3.51, "dielectric-dependent hybrid": 3.34}, "dielectric-dependent_hybrid's_share_of_exact_exchange": 0.154, "space_group": {"r²SCAN+rVV10": "C2, barely polar", "PBEsol": "C2, barely polar", "LDA": "C2, barely polar"}, "a_b_c_A": {"r²SCAN+rVV10": [4.613, 4.61, 2.987], "LDA": [4.583, 4.58, 2.96]}, "angles_deg": {"r²SCAN+rVV10": [90.0, 90.0, 90.4], "LDA": [90.0, 90.0, 90.4]}, "volume_per_formula_unit_A3": {"r²SCAN+rVV10": 31.76, "LDA": 31.06}, "polarisation_of_the_ions'_shifts_by_formal_charges_uC_per_cm2": {"r²SCAN+rVV10": 0.5, "LDA": 0.7}, "what_explains_them_in_r²SCAN+rVV10": {"by_element": {"Ti": {"shortest_bond_A": 1.813, "coordination": 5.7, "largest_shift_A": 0.14}, "Sb": {"shortest_bond_A": 1.937, "coordination": 6.0, "largest_shift_A": 0.05}, "Li": {"shortest_bond_A": 2.058, "coordination": 6.0, "largest_shift_A": 0.02}, "O": {"largest_shift_A": 0.11}}, "framework's_bonds": {"ideal": 96, "lost": 0, "new": 0}, "valence_edge": {"elements'_shares": {"O": 0.99}}, "conduction_edge": {"elements'_shares": {"Ti": 0.89, "O": 0.08}}}, "changes": {"from": "rutile TiO₂, stress-free", "the permittivity between fields of ±1 MV/cm along the most polarisable axis": {"r²SCAN+rVV10": -210.1, "LDA": -189.4, "methods_agree_on_the_sign": "yes"}, "the gap, in eV": {"r²SCAN+rVV10": 0.06, "LDA": 0.02, "HSE06": 0.11, "dielectric-dependent hybrid": 0.34, "methods_agree_on_the_sign": "too close to tell"}}, "r²SCAN+rVV10_structure": {"cell_A": [[4.598, 4.595, 5.974], [4.598, 4.595, -5.974], [-4.627, 4.625, -5.974]], "fractional_positions": {"Ti": "0.1157 0.3646 0.0029; 0.9895 0.0105 0.0000; 0.3805 0.1273 0.9968; 0.1147 0.8798 0.4803; 0.9916 0.5084 0.5000; 0.3830 0.6228 0.5124; 0.6399 0.3656 0.5197; 0.5084 0.9916 0.5000; 0.8648 0.1295 0.4876; 0.6325 0.8872 0.9971; 0.8759 0.6163 0.0032; 0.7501 0.7499 0.5000", "Sb": "0.2502 0.2498 0.5000; 0.2455 0.7545 0.0000; 0.5045 0.4955 0.0000", "Li": "0.7515 0.2485 0.0000", "O": "0.0988 0.0961 0.5015; 0.2218 0.2777 0.6962; 0.4755 0.0266 0.6965; 0.0261 0.4744 0.3038; 0.0979 0.5978 0.0006; 0.2769 0.2210 0.3035; 0.1529 0.1540 0.0002; 0.3471 0.3464 0.9998; 0.5906 0.0928 0.9995; 0.0227 0.9760 0.8021; 0.2766 0.7225 0.8042; 0.1523 0.6501 0.5021; 0.3491 0.8484 0.5018; 0.5188 0.4824 0.7942; 0.2219 0.7793 0.1979; 0.4024 0.4027 0.4985; 0.5982 0.5977 0.4993; 0.7819 0.2194 0.7966; 0.4733 0.5276 0.1958; 0.6498 0.1527 0.4982; 0.8478 0.3498 0.4979; 0.7234 0.2754 0.2058; 0.9840 0.0147 0.2034; 0.7224 0.7780 0.6935; 0.9704 0.5276 0.6937; 0.5285 0.9710 0.3065; 0.4016 0.9026 0.9994; 0.7788 0.7233 0.3063; 0.6538 0.6527 0.0002; 0.8458 0.8473 0.9998; 0.9076 0.4089 0.0005; 0.9030 0.9010 0.5007"}}, "notes_on_the_results": {"doubts": ["In PBEsol a vibration that carries a dipole is so soft that the static permittivity along a (the most polarisable axis in PBEsol) is uncertain by more than 20%.", "The functionals differ more than twofold on the static permittivity along a (the most polarisable axis in PBEsol).", "In PBEsol a vibration is so flat that the space group, and the directions of any tilts or polarisation, aren't settled."]}, "run_times": ["a search with the learned potential PET-MAD, 3 runs (48 atoms): 209 to 279 s each on 16 vCPUs (Intel Xeon).", "a search with the learned potential PET-MAD, 3 runs (48 atoms): 349 to 496 s each on 32 vCPUs (AMD EPYC, Intel Xeon).", "PBEsol relaxation in VASP, 21 runs (48 atoms): 105 to 1,012 s each on 32 vCPUs (AMD EPYC, Intel Xeon).", "PBEsol forces on displaced atoms in VASP, 19 runs (48 atoms): 1,329 to 3,642 s each on 32 vCPUs (AMD EPYC, Intel Xeon).", "r²SCAN+rVV10 relaxation in VASP, 4 runs (48 atoms): 681 to 2,118 s each on 32 vCPUs (AMD EPYC).", "PBEsol permittivity and Born charges by perturbation theory in VASP, 3 runs (48 atoms): 2,819 to 3,200 s each on 32 vCPUs (AMD EPYC).", "r²SCAN+rVV10 forces on displaced atoms in VASP, 11 runs (48 atoms): 1,129 to 2,385 s each on 32 vCPUs (AMD EPYC, Intel Xeon).", "r²SCAN+rVV10 relaxation under constant forces in VASP, 2 runs (48 atoms): 1,946 to 2,237 s each on 32 vCPUs (AMD EPYC).", "r²SCAN+rVV10 levels on a fine mesh in VASP (48 atoms): 1,477 s on 32 vCPUs (AMD EPYC).", "PBEsol relaxation under constant forces in VASP (48 atoms): 636 s on 32 vCPUs (Intel Xeon).", "PBEsol levels on a fine mesh in VASP, 4 runs (48 atoms): 866 to 1,101 s each on 32 vCPUs (AMD EPYC).", "LDA relaxation in VASP, 3 runs (48 atoms): 122 to 620 s each on 32 vCPUs (AMD EPYC, Intel Xeon).", "LDA forces on displaced atoms in VASP, 6 runs (48 atoms): 238 to 1,662 s each on 32 vCPUs (AMD EPYC, Intel Xeon).", "LDA permittivity and Born charges by perturbation theory in VASP (48 atoms): 5,823 s on 32 vCPUs (Intel Xeon).", "LDA relaxation under constant forces in VASP (48 atoms): 766 s on 32 vCPUs (AMD EPYC).", "LDA levels on a fine mesh in VASP (48 atoms): 711 s on 32 vCPUs (Intel Xeon).", "HSE06 single point in VASP, 3 runs (48 atoms): 1,136 to 1,680 s each on 32 vCPUs (AMD EPYC, Intel Xeon).", "dielectric-dependent hybrid single point in VASP (48 atoms): 1,339 s on 32 vCPUs (Intel Xeon)."]}